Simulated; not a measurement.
{"formula": "Ba2LuTaO6", "space_group": "Fm-3m", "property": "effective masses", "method": {"name": "r²SCAN without spin–orbit coupling or phonons, as the bare bands' conductivity masses, averaged over each edge's carriers at 300 K", "program": "The DFT code and BoltzTraP2 26.3.1", "known_error": "In our tests against HSE06 with spin–orbit coupling, r²SCAN's mean masses were 8% off for the electrons of 12 semiconductors and 13% off for the holes of nine, which were mostly too light."}, "notes": ["The distance to the next band is the least at one k-point, among the states within 0.1 eV of the edge.", "Spin–orbit coupling on its heavy atoms can change the masses markedly.", "r²SCAN puts lutetium's filled 4f level too high, so it may form the valence top here or mix into it, where a real crystal's doesn't.", "The remaining notes are on the crystal's structure and ground state.", "In a wide-gap oxide of Ti, V, Nb, Ta, Mo or W, the gap in r²SCAN is typically 0 to 15% below the measured edge of absorption, by our tests.", "With spin–orbit coupling a gap in r²SCAN is usually too narrow, so it needn't be nearer the real one than the gap without."], "structure": {"cell": {"a": 8.385}, "sites": [["Ba", "8c", 0.25, 0.25, 0.25], ["Lu", "4a", 0, 0, 0], ["Ta", "4b", 0.5, 0.5, 0.5], ["O", "24e", 0.2621, 0, 0]], "relaxed_in": "r²SCAN", "starting_structure": "a calculated one from the Materials Project"}, "values": {"electron_mass_mₑ": 0.66, "electron_density_of_states_mass_mₑ": 2.4, "effective_density_of_conduction_states_at_300_K_per_cm3": 9.3e+19, "conduction_bottom_at": "Γ", "distance_to_the_next_conduction_band_eV": 0.0, "hole_mass_mₑ": 1.7, "hole_density_of_states_mass_mₑ": 5.4, "effective_density_of_valence_states_at_300_K_per_cm3": 3.2e+20, "valence_top_at": "Γ", "distance_to_the_next_valence_band_eV": 0.0}, "ground_state": {"method": "r²SCAN", "program": "dft", "energy_above_hull_meV_per_atom": 0, "magnetic_order": "none"}, "notes_on_the_results": {"notes": ["Three bands meet at the conduction bottom."]}, "run_times": {"this_property": ["r²SCAN single point with band energies, 4 runs (10 atoms, 4×4×4 k-mesh): from 6 s (bands at 2 k-points) to 19 s (bands at 100 k-points) on 4 vCPUs (AMD EPYC), summing to 47 s.", "r²SCAN single point with band energies, 3 runs (10 atoms, 4×4×4 k-mesh): from 8 s (bands at 164 k-points) to 9 s (bands at 320 k-points) on 16 vCPUs (AMD EPYC), summing to 25 s.", "BoltzTraP2, band interpolation and Boltzmann transport (10 atoms, 9 bands, 366 irreducible k-points): 12 s on 4 vCPUs (Intel Xeon).", "Together these used 11 vCPU-minutes."]}}